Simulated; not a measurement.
{"formula": "ThMgSi2", "space_group": "I4_1/amd", "property": "plasma frequency and Fermi velocity", "method": {"name": "r²SCAN", "program": "The DFT code and BoltzTraP2 26.3.1", "known_error": "In our tests on 28 metals, its plasma frequencies missed the measured ones by 13% in the median and were mostly too high, most of all in the magnets Fe and FeSn, at 1.7 and 2.6 times the measured."}, "notes": ["BoltzTraP2 interpolated the bands from 198 irreducible k-points. The sums over the Fermi surface are at 300 K, without spin–orbit coupling. The plasma frequency is Drude's, unscreened. All electrons are taken to have one mean free path λ, which isn't calculated. Correlations that make electrons heavier are left out."], "values": {"plasma_frequency_eV": 2.94, "rms_fermi_velocity_1e5_m_per_s": 3.25, "resistivity_times_mean_free_path_1e-16_ohm_m2": 21.0, "lowest_plasma_frequency_eV": 2.86, "highest_plasma_frequency_eV": 3.08, "resistivity_times_mean_free_path_along_best_axis_1e-16_ohm_m2": 20.1, "resistivity_times_mean_free_path_along_worst_axis_1e-16_ohm_m2": 23.0}, "structure": {"origin_choice": 2, "cell": {"a": 4.196, "c": 37.532}, "sites": [["Th", "8e", 0, 0.25, 0.296], ["Mg", "8e", 0, 0.25, 0.1251], ["Si", "8e", 0, 0.25, 0.7641], ["Si", "8e", 0, 0.25, 0.8268]], "relaxed_in": "r²SCAN", "starting_structure": "a calculated one, made by putting other elements into a structure from the Materials Project or the Crystallography Open Database and relaxing it with the learned potential PET-OMat"}, "ground_state": {"method": "r²SCAN", "program": "dft", "energy_above_hull_meV_per_atom": 0, "magnetic_order": "none"}, "notes_on_the_results": {"notes": ["The plasma frequency is 2.86 eV in the ab plane and 3.08 along c, with a root mean square of 2.94. On their own k-mesh, these sums have 0.64 states per eV and atom at the Fermi level.", "The resistivity times λ is 20.1 × 10⁻¹⁶ Ω m² in the ab plane and 23.0 along c, with a harmonic mean of 21.0."]}, "run_times": {"this_property": ["r²SCAN single point with band energies, 5 runs (16 atoms, 200 k-points): from 6 s (bands at 35 k-points) to 16 s (bands at 320 k-points) on 16 vCPUs (AMD EPYC), summing to 56 s.", "BoltzTraP2, band interpolation and Boltzmann transport, 3 runs (16 atoms, 6 bands): from 3 s (35 irreducible k-points) to 5 s (198 irreducible k-points) on 4 vCPUs (Intel Xeon), summing to 12 s.", "Together these used 16 vCPU-minutes."]}}